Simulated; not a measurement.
{"formula": "TaRh4Zn3", "space_group": "P4/mmm", "property": "orbital make-up of the electronic states", "method": {"name": "r²SCAN, with Löwdin's projections of the states", "program": "our DFT code", "known_error": "In our tests on 61 crystals, our DFT code and VASP agreed within 0.05 eV on a centre and 1 point on a share nine times in ten, but another choice of orbitals often changes a share by 10 to 60% of itself, and typically moves a centre by 0.1 eV, or by 0.3 for an early metal's d and 0.7 for a metal's p."}, "notes": ["Our DFT code projects the states on free atoms' orbitals, made orthogonal by Löwdin's method, and our own script averages over energy, so counts and shares are approximate.", "A shell's centre is the mean energy of the middle 80% of its filled states, over all its element's atoms, and its marks are the means around their 10% and 90% points. Its count includes its share of the bonds, so a formally empty shell has one too.", "In our tests against measurement (in arXiv:1505.05245 and arXiv:2007.11150), r²SCAN put the d states of Zn and Cd 1.6 to 3.2 eV too high.", "Energies are from the Fermi level, and states are counted down to −12 eV, or −17 for Ta 5d and Zn 3d. A shell may have gaps between its marks, so its centre is a mean and needn't be a level. Weight in a distant band can pull a mark far out, and the centre too.", "Densities of states are of both spins, and are converged to about 5%, except beside narrow peaks and in dips. Those at the Fermi level are averaged over about 0.1 eV, so beside a steep edge they take in its tail.", "The rest of the states lies in shells that aren't named, such as most elements' outer s, or in no orbital, as between the atoms. Most metals' empty p shells aren't projected on, so their neighbours' counts and shares take in part of that weight.", "These states are calculated without spin–orbit coupling, which would split Ta 5d."], "values": {"filled_shells": {"Ta 5d": {"electrons_per_atom": 3.8, "centre_eV": -3.59, "lower_mark_eV": -6.1, "upper_mark_eV": -1.2}, "Rh 4d": {"electrons_per_atom": 8.6, "centre_eV": -2.71, "lower_mark_eV": -5.2, "upper_mark_eV": -1.1}, "Zn 3d": {"electrons_per_atom": 10.0, "centre_eV": -7.12, "lower_mark_eV": -7.4, "upper_mark_eV": -6.1}}, "states_at_the_fermi_level_per_eV_per_atom": 0.2, "mean_states_per_eV_per_atom_in_ranges_from_the_fermi_level": {"−1.5 to 0 eV": 0.73, "−0.3 to 0 eV": 0.26, "0 to 0.3 eV": 0.16, "0 to 1.5 eV": 0.4}, "shares_at_the_fermi_level_percent": {"Rh 4d": 60, "Ta 5d": 15, "Zn 3d": 1, "the rest": 24}, "states_at_the_fermi_level_per_eV_per_atom_of_its_element": {"Ta 5d": 0.23, "Rh 4d": 0.24, "Zn 3d": 0.008}}, "structure": {"cell": {"a": 4.27, "c": 6.087}, "sites": [["Ta", "1a", 0, 0, 0], ["Rh", "4i", 0, 0.5, 0.2531], ["Zn", "1b", 0, 0, 0.5], ["Zn", "1c", 0.5, 0.5, 0], ["Zn", "1d", 0.5, 0.5, 0.5]], "relaxed_in": "r²SCAN", "starting_structure": "a calculated one from the Alexandria database"}, "ground_state": {"method": "r²SCAN", "program": "our DFT code", "energy_above_hull_meV_per_atom": 0, "magnetic_order": "none"}, "notes_on_the_results": {"notes": ["Within 1.5 eV of the Fermi level the density of states, per eV and atom and averaged over about 0.1 eV, is highest (1.49) at −1.20 eV. Within 1.5 eV of the Fermi level it is lowest (0.16) at +0.10 eV."]}, "run_times": {"this_property": ["Our DFT code, r²SCAN single point with density of states (8 atoms, 384 k-points, 2,475-point k-mesh for the density of states): 41 s on 4 vCPUs (AMD EPYC)."]}}